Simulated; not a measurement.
{"formula": "Ag2Au6Zn3", "space_group": "C2/m", "property": "plasma frequency and Fermi velocity", "method": {"name": "r²SCAN", "program": "The DFT code and BoltzTraP2 26.3.1", "known_error": "In our tests on 28 metals, its plasma frequencies missed the measured ones by 13% in the median and were mostly too high, most of all in the magnets Fe and FeSn, at 1.7 and 2.6 times the measured."}, "notes": ["BoltzTraP2 interpolated the bands from 2378 irreducible k-points. The sums over the Fermi surface are at 300 K, without spin–orbit coupling. The plasma frequency is Drude's, unscreened. All electrons are taken to have one mean free path λ, which isn't calculated. Correlations that make electrons heavier are left out."], "values": {"plasma_frequency_eV": 7.27, "rms_fermi_velocity_1e5_m_per_s": 11.5, "resistivity_times_mean_free_path_1e-16_ohm_m2": 11.2, "lowest_plasma_frequency_eV": 6.68, "highest_plasma_frequency_eV": 7.95, "resistivity_times_mean_free_path_along_best_axis_1e-16_ohm_m2": 9.46, "resistivity_times_mean_free_path_along_worst_axis_1e-16_ohm_m2": 13.0}, "structure": {"cell": {"a": 9.6, "b": 3.656, "c": 10.772, "beta": 106}, "sites": [["Ag", "4i", 0.1929, 0, 0.2775], ["Au", "4i", 0.2927, 0, 0.9162], ["Au", "4i", 0.372, 0, 0.5433], ["Au", "4i", 0.4523, 0, 0.1875], ["Zn", "2a", 0, 0, 0], ["Zn", "4i", 0.0879, 0, 0.636]], "relaxed_in": "r²SCAN", "starting_structure": "a calculated one from the Alexandria database"}, "ground_state": {"method": "r²SCAN", "program": "dft", "energy_above_hull_meV_per_atom": 26, "magnetic_order": "none"}, "notes_on_the_results": {"notes": ["The plasma frequency is 7.95 eV at 8° from a, 7.13 along b and 6.68 at 8° from the normal to the ab plane, with a root mean square of 7.27. On their own k-mesh, these sums have 0.25 states per eV and atom at the Fermi level.", "The resistivity times λ is 9.46 × 10⁻¹⁶ Ω m² at 7° from a, 11.6 along b and 13.0 at 7° from the normal to the ab plane, with a harmonic mean of 11.2."]}, "run_times": {"this_property": ["r²SCAN single point with band energies, 10 runs (11 atoms, 288 k-points): from 14 s (bands at 124 k-points) to 37 s (bands at 793 k-points) on 16 vCPUs (AMD EPYC), summing to 4.2 min.", "BoltzTraP2, band interpolation and Boltzmann transport, 4 runs (11 atoms, 7 bands): from 15 s (314 irreducible k-points) to 30 s (2,378 irreducible k-points) on 4 vCPUs (AMD EPYC), summing to 77 s.", "Together these used 72 vCPU-minutes."]}}